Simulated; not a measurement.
{"formula": "SrLa2Au", "space_group": "P4mm", "property": "relaxed structure and formation energy", "method": {"name": "r²SCAN", "program": "dft", "known_error": "On alloys and other crystals with few anions or none in our tests, it missed measured formation enthalpies by 0.05 eV per atom and volumes by 1.5% on average. Its competing phases and elements may have used any of our builds. Put on one zero, their energies agreed within 0.13 meV per atom in nine of ten, but about one magnetic run in fifty ended in another state."}, "notes": ["A learned potential took the relaxation's first steps, and DFT finished it. No distortion of lower symmetry was looked for, except any that an order of spins or orbitals brings, so the crystal may be unstable against one.", "The values with spin–orbit coupling rest on a further run, with no atom moved and the spins started along c. All the others leave it out.", "The hull is built from a list of measured and predicted phases of these elements, in the same method. Most of those were relaxed by a learned potential and then loosely by DFT, which in a few left the potential's cell as it was.", "In our tests the cohesive energies of 22 transition metals missed by 0.4 eV per atom on average, and a compound carries its elements' errors in proportion.", "The states at the Fermi level are averaged over about 0.1 eV.", "A label such as La1 counts that element's sites, in the structure's order.", "The formation energy is relative to fcc Sr (ferromagnetic in r²SCAN, unlike the real metal; the moments lower that metal by about 8 meV per Sr atom), double hcp La and fcc Au.", "Our list of phases has no other structure of this formula, so none was compared.", "r²SCAN can give a metal moments that are too large, or that the real one lacks, and can choose the wrong order."], "values": {"formation_energy_eV_per_atom": -0.384, "energy_above_hull_meV_per_atom": 89, "cohesive_energy_eV_per_atom": 3.65, "band_gap_eV": 0.0, "states_at_fermi_level_per_eV_per_atom": 0.85, "unenhanced_sommerfeld_coefficient_mJ_per_K2_per_mol_of_atoms": 2.01, "density_g_per_cm3": 6.6, "volume_Å3_per_atom": 35.35, "magnetic_order": "ferromagnetic", "kind_of_order_is_decided_in_this_method": true, "net_moment_μB_per_formula_unit": 1.38, "formation_energy_with_spin_orbit_eV_per_atom": -0.391, "band_gap_with_spin_orbit_eV": 0.0, "states_at_fermi_level_with_spin_orbit_per_eV_per_atom": 0.88, "dimensions_of_bonding": 3, "is_polar": true, "nearest_neighbours_Å": {"La–Au": 3.17, "Sr–Au": 3.38, "La–La": 3.74}, "neighbours": {"Sr": "4 Au at 3.38 Å, 5 La (1 at 3.67 and 4 at 4.33 Å) and 4 Sr at 3.83 Å", "La1": "4 Au at 3.17 Å, 1 Sr at 3.67 Å and 8 La (4 at 3.74 and 4 at 3.83 Å)", "La2": "8 La (4 at 3.74 and 4 at 3.83 Å), 1 Au at 4.23 Å and 4 Sr at 4.33 Å", "Au": "4 La at 3.17 Å and 4 Sr at 3.38 Å"}, "shortest_distances_of_other_pairs_Å": {"Au–Au": 3.83}, "lowest_mixture_of_other_formulas": [{"formula": "La2Au", "space_group": "Pnma", "share_of_atoms": 0.75, "formation_energy_eV_per_atom": -0.632, "structure_is_from": "the Materials Project"}, {"formula": "Sr", "share_of_atoms": 0.25}], "energy_above_that_mixture_meV_per_atom": 89}, "structure": {"cell": {"a": 3.83, "c": 9.638}, "sites": [["Sr", "1a", 0, 0, 0], ["La", "1a", 0, 0, 0.3811], ["La", "1b", 0.5, 0.5, 0.649], ["Au", "1b", 0.5, 0.5, 0.2097]], "relaxed_in": "r²SCAN", "before_relaxation": {"source": "a calculated one from the Alexandria database", "space_group": "P4mm", "cell": {"a": 3.838, "c": 9.38}, "sites": [["Sr", "1a", 0, 0, 0], ["La", "1a", 0, 0, 0.3934], ["La", "1b", 0.5, 0.5, 0.6624], ["Au", "1b", 0.5, 0.5, 0.2133]]}}, "run_times": {"relaxation_and_ground_state": ["The learned potential PET-MAD, first guess at the structure, which DFT may not use (4 atoms): 16 s on 4 vCPUs (AMD EPYC).", "r²SCAN single point, 7 runs: from 11 s (4 atoms, 256 k-points, light settings) to 3.5 min (8 atoms, 128 k-points, spin-polarised, light settings) on 4 vCPUs, summing to 8.3 min.", "r²SCAN single point (16 atoms, 98 k-points, spin-polarised, light settings): 94 s on 16 vCPUs (AMD EPYC).", "r²SCAN relaxation, 2 runs (4 atoms, spin-polarised): 2.1 min (256 k-points, 5 steps) and 2.2 min (294 k-points, 6 steps) on 4 vCPUs (Intel Xeon).", "r²SCAN relaxation, 3 runs (spin-polarised, 5 steps): from 53 s (4 atoms, 1,568 k-points) to 1.7 min (4 atoms, 1,440 k-points) on 16 vCPUs, summing to 3.7 min.", "r²SCAN single point, 2 runs (8 atoms, 128 k-points, spin-polarised, light settings): 48 s to 2.1 min each on 4 vCPUs.", "r²SCAN single point with band energies (4 atoms, 1,568 k-points, bands at 160 k-points, spin-polarised): 70 s on 16 vCPUs (Intel Xeon).", "r²SCAN single point with density of states (4 atoms, 972 k-points, spin-polarised): 72 s on 4 vCPUs (AMD EPYC).", "r²SCAN+SOC single point with density of states (4 atoms, 972 k-points): 2.8 min on 16 vCPUs (Intel Xeon).", "Together these used 3.6 vCPU-hours."]}}